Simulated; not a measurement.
{"formula": "AgCO3", "space_group": "C2/c", "property": "electronic permittivity and Born charges", "method": {"name": "HSE06 perturbation theory, with the ions held, on the structure from r²SCAN, in its magnetic order", "program": "dft", "known_error": "In our tests of HSE06 on 15 magnetic insulators, beside four in which it gave no value or didn't finish, the electronic permittivity was typically 6% from the measured one, and no crystal's mean error was much over 10%, except in two compounds of Eu, whose values were 20 and 51% too high, but no tested crystal had a moment on a 4d or 5d metal."}, "notes": ["The indices and the reflectance, at normal incidence, hold well below the gap and above the vibrations, and the polarisability is by Clausius and Mossotti's relation. A single permittivity is a mean over directions, and the single index and the reflectance follow from the mean electronic permittivity. The principal indices are listed lowest first, and the birefringence is their spread.", "Tensors have x along a and y in the plane of a and b, and a Born tensor is that of the atom at its site's listed position, with a row for each direction of the field. An element's sites are numbered in the structure's order.", "The structure's stability wasn't tested in HSE06.", "The remaining notes are on the crystal's structure and ground state.", "r²SCAN can choose the wrong magnetic order, or give one to a crystal that really has none."], "caution": "Some of these results are doubtful; see the notes after them.", "structure": {"cell": {"a": 8.987, "b": 4.772, "c": 6.588, "beta": 124.26}, "sites": [["Ag", "4c", 0.25, 0.25, 0], ["C", "4e", 0, 0.2414, 0.25], ["O", "4e", 0, 0.5147, 0.25], ["O", "8f", 0.133, 0.1161, 0.2703]], "relaxed_in": "r²SCAN", "starting_structure": "a calculated one from the Materials Project"}, "values": {"electronic_permittivity": 5.74, "refractive_index": 2.4, "principal_refractive_indices": [1.698, 2.653, 2.701], "birefringence": 1.002, "reflectance_below_the_gap": 0.169, "electronic_polarisability_Å3_per_formula_unit": 8.53, "electronic_permittivity_tensor": [[4.98, 0, 2.2], [0, 7.04, 0], [2.2, 0, 5.2]], "born_charges_e": [{"site": "Ag", "mean": 2.64, "tensor": [[2.21, -0.11, 0.96], [-0.03, 2.88, -0.1], [0.72, -0.04, 2.83]]}, {"site": "C", "mean": 2.93, "tensor": [[3.71, 0, 0.08], [0, 4.86, 0], [1.77, 0, 0.21]]}, {"site": "O1", "mean": -2.01, "tensor": [[-1.2, 0, -0.63], [0, -3.79, 0], [-0.65, 0, -1.05]]}, {"site": "O2", "mean": -1.78, "tensor": [[-2.36, 0.88, -0.2], [1.05, -1.98, 0.49], [-0.92, 0.68, -1.0]]}]}, "ground_state": {"method": "r²SCAN", "program": "dft", "energy_above_hull_meV_per_atom": 7, "magnetic_order": "antiferromagnetic", "kind_of_order_is_decided_in_this_method": false}, "notes_on_the_results": {"notes": ["Where the gap without exact exchange is narrow or closed, as it is here, HSE06's electronic permittivity can be far off.", "The remaining notes are on the crystal's structure and ground state.", "The crystal's relaxation began in space group R-3c with 10 atoms in the primitive cell, and didn't keep that symmetry.", "The magnetic order is undecided, since the states that were compared may fill their orbitals differently.", "Without a U, the gap in r²SCAN of a compound with moments on an open d shell can be several times too narrow."]}, "run_times": {"this_property": ["HSE06 single point (20 atoms, 36 k-points, spin-polarised): 30 s on 16 vCPUs (AMD EPYC).", "HSE06 DFPT permittivity and Born charges with their ground state (20 atoms, 36 k-points, further k-points of its own for the field's response, spin-polarised): 9.8 min on 32 vCPUs (AMD EPYC).", "Together these used 5.3 vCPU-hours."]}}